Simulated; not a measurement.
{"series": "Ions by the loss of CO from CoCp(CO)L (L neutral), in the gas", "what_changes": "the ligand L", "about": "These values are gathered from the members' own records, and the series may have further members that aren't given here. A pair of members is compared in the methods that have both. The methods disagree on it if two put it in opposite orders, each by more than any stated margin, and it's otherwise too close to tell if one is within that margin. Signs are counted likewise. A percentage is null where the mean size is within the margin. Agreement between methods doesn't show that they're right.", "quantities": [{"quantity": "the threshold at 0 K of dissociative ionisation, in eV", "methods_and_checks": ["A threshold is the least energy that an electron has to bring for the parts at rest, with no barrier or resonance calculated, and a negative one means that the step gives out energy. Single points in PySCF, in a triple-zeta basis with diffuse functions (quadruple zeta for CCSD(T)), on ωB97X-D3(BJ) structures, with a shared spin–orbit shift and, unless the value is vertical, zero-point energy. A member may never have been made. Each ion has the lowest form that any start reached. Other isomers weren't searched for, and may lie lower. The check that follows covers only the members that are marked as within it. On 16 measured thresholds of dissociative ionisation (of halomethanes, three hydrides and three carbonyls), ωB97M-V is off by a mean of 0.25 eV (2.1%), which passes the limit of 3% that was set beforehand, as do its trends."], "members": [{"member": "e⁻ + CoCp(C2Me2)(CO) → CoCp(C2Me2)⁺ + CO + 2 e⁻ (L = C2Me2, 2-butyne)", "note": "The double hybrid lies 0.65 eV outside the other functionals' range for this value. Either side may be wrong, as where one determinant describes a species badly. ", "ωB97M-V": 7.07, "PBE0-D3(BJ)": 7.32, "r²SCAN-D4": 8.18, "B2GP-PLYP-D3(BJ)": 8.84}, {"member": "e⁻ + CoCp(CO)(N2) → CoCp(N2)⁺ + CO + 2 e⁻ (L = N2, dinitrogen)", "note": "ωB97M-V lies 0.34 eV outside the other functionals' range for this value, so the main value is unsure. In smaller compounds of transition metals where it did so, CCSD(T) usually lay towards the others. The triplet of CoCp(CO)(N2) lies too close to its singlet to be sure of its spin.", "ωB97M-V": 7.71, "PBE0-D3(BJ)": 8.04, "r²SCAN-D4": 8.98, "B2GP-PLYP-D3(BJ)": 9.34}, {"member": "e⁻ + CoCp(CO)(CNMe) → CoCp(CNMe)⁺ + CO + 2 e⁻ (L = CNMe, methyl isocyanide)", "note": "ωB97M-V lies 0.32 eV outside the other functionals' range for this value, so the main value is unsure. In smaller compounds of transition metals where it did so, CCSD(T) usually lay towards the others. The double hybrid lies 0.61 eV outside the other functionals' range for this value. Either side may be wrong, as where one determinant describes a species badly.", "ωB97M-V": 7.08, "PBE0-D3(BJ)": 7.4, "r²SCAN-D4": 8.34, "B2GP-PLYP-D3(BJ)": 8.95}, {"member": "e⁻ + CoCp(CO)(PH3) → CoCp(PH3)⁺ + CO + 2 e⁻ (L = PH3, phosphine)", "note": "The double hybrid lies 0.73 eV outside the other functionals' range for this value. Either side may be wrong, as where one determinant describes a species badly.", "ωB97M-V": 7.34, "PBE0-D3(BJ)": 7.58, "r²SCAN-D4": 8.5, "B2GP-PLYP-D3(BJ)": 9.23}, {"member": "e⁻ + CoCp(CO)(NH3) → CoCp(NH3)⁺ + CO + 2 e⁻ (L = NH3, ammine)", "note": "The methods disagree on the spin of CoCp(CO)(NH3): the singlet is lower in r²SCAN-D4 and B2GP-PLYP-D3(BJ), by up to 1.28 eV. The relaxed CoCp(CO)(NH3) is taken as the triplet in every method. In the reference determinant of B2GP-PLYP-D3(BJ), CoCp(CO)(NH3) is a mixture of spins (⟨S²⟩ is 2.51, against 2.00 for a pure triplet), which makes B2GP-PLYP-D3(BJ) less sure.", "ωB97M-V": 6.76, "PBE0-D3(BJ)": 6.97, "r²SCAN-D4": 7.49, "B2GP-PLYP-D3(BJ)": 6.69}, {"member": "e⁻ + CoCp(CO)(NMe3) → CoCp(NMe3)⁺ + CO + 2 e⁻ (L = NMe3, trimethylamine)", "note": "The methods disagree on the spin of CoCp(CO)(NMe3): the singlet is lower in r²SCAN-D4 and B2GP-PLYP-D3(BJ), by up to 1.24 eV. The relaxed CoCp(CO)(NMe3) is taken as the triplet in every method. In the reference determinant of B2GP-PLYP-D3(BJ), CoCp(CO)(NMe3) is a mixture of spins (⟨S²⟩ is 2.52, against 2.00 for a pure triplet), which makes B2GP-PLYP-D3(BJ) less sure.", "ωB97M-V": 6.59, "PBE0-D3(BJ)": 6.78, "r²SCAN-D4": 7.29, "B2GP-PLYP-D3(BJ)": 6.46}, {"member": "e⁻ + CoCp(CO)(py) → CoCp(py)⁺ + CO + 2 e⁻ (L = py, pyridine)", "note": "The methods disagree on the spin of CoCp(CO)(py): the singlet is lower in r²SCAN-D4 and B2GP-PLYP-D3(BJ), by up to 1.44 eV. The relaxed CoCp(CO)(py) is taken as the triplet in every method. In the reference determinant of B2GP-PLYP-D3(BJ), CoCp(CO)(py) is a mixture of spins (⟨S²⟩ is 2.53, against 2.00 for a pure triplet), which makes B2GP-PLYP-D3(BJ) less sure.", "ωB97M-V": 6.46, "PBE0-D3(BJ)": 6.65, "r²SCAN-D4": 7.18, "B2GP-PLYP-D3(BJ)": 6.32}, {"member": "e⁻ + CoCp(CO)(NCMe) → CoCp(NCMe)⁺ (rearranged) + CO + 2 e⁻ (L = NCMe, acetonitrile)", "note": "CoCp(NCMe)⁺ has 1 stretched or broken Co–C bond (3.11 Å). So this value isn't comparable with an intact ion's. The triplet of CoCp(CO)(NCMe) lies too close to its singlet to be sure of its spin.", "ωB97M-V": 6.47, "PBE0-D3(BJ)": 6.74, "r²SCAN-D4": 7.64, "B2GP-PLYP-D3(BJ)": 7.96}, {"member": "e⁻ + CoCp(CO)(OH2) → CoCp(OH2)⁺ + CO + 2 e⁻ (L = OH2, aqua)", "note": "The methods disagree on the spin of CoCp(CO)(OH2): the singlet is lower in B2GP-PLYP-D3(BJ), by up to 0.37 eV. The relaxed CoCp(CO)(OH2) is taken as the triplet in every method. In the reference determinant of B2GP-PLYP-D3(BJ), CoCp(CO)(OH2) is a mixture of spins (⟨S²⟩ is 2.46, against 2.00 for a pure triplet), which makes B2GP-PLYP-D3(BJ) less sure.", "ωB97M-V": 7.11, "PBE0-D3(BJ)": 7.34, "r²SCAN-D4": 7.86, "B2GP-PLYP-D3(BJ)": 7.13}, {"member": "e⁻ + CoCp(CO)(thf) → CoCp(thf)⁺ + CO + 2 e⁻ (L = thf, tetrahydrofuran)", "note": "The methods disagree on the spin of CoCp(CO)(thf): the singlet is lower in B2GP-PLYP-D3(BJ), by up to 0.58 eV. The relaxed CoCp(CO)(thf) is taken as the triplet in every method. In the reference determinant of B2GP-PLYP-D3(BJ), CoCp(CO)(thf) is a mixture of spins (⟨S²⟩ is 2.51, against 2.00 for a pure triplet), which makes B2GP-PLYP-D3(BJ) less sure.", "ωB97M-V": 6.68, "PBE0-D3(BJ)": 6.9, "r²SCAN-D4": 7.4, "B2GP-PLYP-D3(BJ)": 6.57}, {"member": "e⁻ + CoCp(CO)(SMe2) → CoCp(SMe2)⁺ + CO + 2 e⁻ (L = SMe2, dimethyl sulfide)", "note": "The triplet of CoCp(CO)(SMe2) lies too close to its singlet to be sure of its spin.", "ωB97M-V": 6.85, "PBE0-D3(BJ)": 7.07, "r²SCAN-D4": 7.99, "B2GP-PLYP-D3(BJ)": 8.48}], "agreement": {"margin": 0.05, "all methods": {"on_each_member's_sign": {"agree": 11, "disagree": 0}, "on_each_pair's_order": {"agree": 46, "disagree": 5, "too_close_to_tell": 4}}, "PBE0-D3(BJ) against ωB97M-V": {"on_each_member's_sign": {"agree": 11, "disagree": 0}, "on_each_pair's_order": {"agree": 50, "disagree": 0, "too_close_to_tell": 5}, "mean_difference": 0.243, "mean_absolute_difference_as_percent_of_the_mean_size": 3.5, "mean_absolute_difference_in_changes_between_members_as_percent_of_their_mean_size": 11.9}, "r²SCAN-D4 against ωB97M-V": {"on_each_member's_sign": {"agree": 11, "disagree": 0}, "on_each_pair's_order": {"agree": 47, "disagree": 4, "too_close_to_tell": 4}, "mean_difference": 0.975, "mean_absolute_difference_as_percent_of_the_mean_size": 14.1, "mean_absolute_difference_in_changes_between_members_as_percent_of_their_mean_size": 61.4}, "B2GP-PLYP-D3(BJ) against ωB97M-V": {"on_each_member's_sign": {"agree": 11, "disagree": 0}, "on_each_pair's_order": {"agree": 46, "disagree": 5, "too_close_to_tell": 4}, "mean_difference": 0.895, "mean_absolute_difference_as_percent_of_the_mean_size": 14.1, "mean_absolute_difference_in_changes_between_members_as_percent_of_their_mean_size": 232.3}}}, {"quantity": "the threshold at 0 K of dissociative attachment, with the electron on what remains, in eV", "methods_and_checks": ["A threshold is the least energy that an electron has to bring for the parts at rest, with no barrier or resonance calculated, and a negative one means that the step gives out energy. Single points in PySCF, in a triple-zeta basis with diffuse functions (quadruple zeta for CCSD(T)), on ωB97X-D3(BJ) structures, with a shared spin–orbit shift and, unless the value is vertical, zero-point energy. A member may never have been made. Each ion has the lowest form that any start reached. Other isomers weren't searched for, and may lie lower. Thresholds of attachment aren't checked against measurements."], "members": [{"member": "e⁻ + CoCp(C2Me2)(CO) → CoCp(C2Me2)⁻ + CO (L = C2Me2, 2-butyne)", "note": "In the reference determinant of B2GP-PLYP-D3(BJ), CoCp(C2Me2)⁻ is a mixture of spins (⟨S²⟩ is 1.01, against 0.75 for a pure doublet), which makes B2GP-PLYP-D3(BJ) less sure.", "ωB97M-V": -0.07, "PBE0-D3(BJ)": 0.2, "r²SCAN-D4": 0.56, "B2GP-PLYP-D3(BJ)": 1.05}, {"member": "e⁻ + CoCp(CO)(N2) → CoCp(N2)⁻ + CO (L = N2, dinitrogen)", "note": "The double hybrid lies 0.98 eV outside the other functionals' range for this value. Either side may be wrong, as where one determinant describes a species badly. The triplet of CoCp(CO)(N2) lies too close to its singlet to be sure of its spin. Its own record has more doubts.", "ωB97M-V": 0.57, "PBE0-D3(BJ)": 0.7, "r²SCAN-D4": 0.93, "B2GP-PLYP-D3(BJ)": 1.92}, {"member": "e⁻ + CoCp(CO)(CNMe) → CoCp(CNMe)⁻ + CO (L = CNMe, methyl isocyanide)", "note": "The double hybrid lies 0.84 eV outside the other functionals' range for this value. Either side may be wrong, as where one determinant describes a species badly. In ωB97M-V, CoCp(CNMe)⁻ is a mixture of spins (⟨S²⟩ is 1.29, against 0.75 for a pure doublet), and no energy is corrected for that.", "ωB97M-V": 0.6, "PBE0-D3(BJ)": 0.86, "r²SCAN-D4": 1.24, "B2GP-PLYP-D3(BJ)": 2.08}, {"member": "e⁻ + CoCp(CO)(PH3) → CoCp(PH3)⁻ + CO (L = PH3, phosphine)", "note": "The double hybrid lies 1.32 eV outside the other functionals' range for this value. Either side may be wrong, as where one determinant describes a species badly. In the reference determinant of B2GP-PLYP-D3(BJ), CoCp(PH3)⁻ is a mixture of spins (⟨S²⟩ is 1.76, against 0.75 for a pure doublet), which makes B2GP-PLYP-D3(BJ) less sure. Its own record has more doubts.", "ωB97M-V": 1.02, "PBE0-D3(BJ)": 1.31, "r²SCAN-D4": 1.63, "B2GP-PLYP-D3(BJ)": 2.94}, {"member": "e⁻ + CoCp(CO)(NH3) → CoCp(NH3)⁻ (as loosely held pieces) + CO (L = NH3, ammine)", "note": "CoCp(NH3)⁻ has 1 stretched or broken Co–N bond (5.40 Å). Without the long bond, its pieces are C5H5Co (Hirshfeld charge -0.96) and NH3 (Hirshfeld charge -0.04). So this value isn't comparable with an intact ion's. The methods disagree on the spin of CoCp(CO)(NH3): the singlet is lower in r²SCAN-D4 and B2GP-PLYP-D3(BJ), by up to 1.28 eV. The relaxed CoCp(CO)(NH3) is taken as the triplet in every method. In the reference determinant of B2GP-PLYP-D3(BJ), CoCp(CO)(NH3) is a mixture of spins (⟨S²⟩ is 2.51, against 2.00 for a pure triplet), which makes B2GP-PLYP-D3(BJ) less sure. Its own record has more doubts.", "ωB97M-V": 1.49, "PBE0-D3(BJ)": 1.72, "r²SCAN-D4": 2.04, "B2GP-PLYP-D3(BJ)": 1.06}, {"member": "e⁻ + CoCp(CO)(NMe3) → CoCp(NMe3)⁻ (as loosely held pieces) + CO (L = NMe3, trimethylamine)", "note": "CoCp(NMe3)⁻ has 1 stretched or broken Co–N bond (4.87 Å). Without the long bond, its pieces are C5H5Co (Hirshfeld charge -0.92) and C3H9N (Hirshfeld charge -0.08). So this value isn't comparable with an intact ion's. The methods disagree on the spin of CoCp(CO)(NMe3): the singlet is lower in r²SCAN-D4 and B2GP-PLYP-D3(BJ), by up to 1.24 eV. The relaxed CoCp(CO)(NMe3) is taken as the triplet in every method. In the reference determinant of B2GP-PLYP-D3(BJ), CoCp(CO)(NMe3) is a mixture of spins (⟨S²⟩ is 2.52, against 2.00 for a pure triplet), which makes B2GP-PLYP-D3(BJ) less sure.", "ωB97M-V": 1.63, "PBE0-D3(BJ)": 1.77, "r²SCAN-D4": 2.1, "B2GP-PLYP-D3(BJ)": 1.19}, {"member": "e⁻ + CoCp(CO)(py) → CoCp(py)⁻ + CO (L = py, pyridine)", "note": "The methods disagree on the spin of CoCp(CO)(py): the singlet is lower in r²SCAN-D4 and B2GP-PLYP-D3(BJ), by up to 1.44 eV. The relaxed CoCp(CO)(py) is taken as the triplet in every method. In the reference determinant of B2GP-PLYP-D3(BJ), CoCp(CO)(py) is a mixture of spins (⟨S²⟩ is 2.53, against 2.00 for a pure triplet), which makes B2GP-PLYP-D3(BJ) less sure. Its own record has more doubts.", "ωB97M-V": 0.38, "PBE0-D3(BJ)": 0.59, "r²SCAN-D4": 0.78, "B2GP-PLYP-D3(BJ)": -0.07}, {"member": "e⁻ + CoCp(CO)(NCMe) → CoCp(NCMe)⁻ (rearranged) + CO (L = NCMe, acetonitrile)", "note": "CoCp(NCMe)⁻ has 1 stretched or broken Co–N bond (3.08 Å), 1 stretched or broken C–C bond (2.81 Å) and 1 new Co–C contact at a bonding distance (1.96 Å). So this value isn't comparable with an intact ion's. That form came from a start with a ligand already split, which anions with most other ligands didn't have. ωB97M-V lies 0.51 eV outside the other functionals' range for this value, so the main value is unsure. In smaller compounds of transition metals where it did so, CCSD(T) usually lay towards the others. The double hybrid lies 0.71 eV outside the other functionals' range for this value. Either side may be wrong, as where one determinant describes a species badly. Its own record has more doubts.", "ωB97M-V": -1.09, "PBE0-D3(BJ)": -0.58, "r²SCAN-D4": -0.27, "B2GP-PLYP-D3(BJ)": 0.45}, {"member": "e⁻ + CoCp(CO)(OH2) → CoCp(OH2)⁻ (rearranged) + CO (L = OH2, aqua)", "note": "CoCp(OH2)⁻ has 1 stretched or broken O–H bond (2.46 Å) and 1 new Co–H contact at a bonding distance (1.51 Å). So this value isn't comparable with an intact ion's. The methods disagree on the spin of CoCp(CO)(OH2): the singlet is lower in B2GP-PLYP-D3(BJ), by up to 0.37 eV. The relaxed CoCp(CO)(OH2) is taken as the triplet in every method. In the reference determinant of B2GP-PLYP-D3(BJ), CoCp(CO)(OH2) is a mixture of spins (⟨S²⟩ is 2.46, against 2.00 for a pure triplet), which makes B2GP-PLYP-D3(BJ) less sure. Its own record has more doubts.", "ωB97M-V": -0.11, "PBE0-D3(BJ)": 0.29, "r²SCAN-D4": 0.21, "B2GP-PLYP-D3(BJ)": 0.13}, {"member": "e⁻ + CoCp(CO)(thf) → CoCp(thf)⁻ (as loosely held pieces) + CO (L = thf, tetrahydrofuran)", "note": "CoCp(thf)⁻ has 1 stretched or broken Co–O bond (4.81 Å). Without the long bond, its pieces are C5H5Co (Hirshfeld charge -0.87) and C4H8O (Hirshfeld charge -0.13). So this value isn't comparable with an intact ion's. The methods disagree on the spin of CoCp(CO)(thf): the singlet is lower in B2GP-PLYP-D3(BJ), by up to 0.58 eV. The relaxed CoCp(CO)(thf) is taken as the triplet in every method. In the reference determinant of B2GP-PLYP-D3(BJ), CoCp(CO)(thf) is a mixture of spins (⟨S²⟩ is 2.51, against 2.00 for a pure triplet), which makes B2GP-PLYP-D3(BJ) less sure.", "ωB97M-V": 1.47, "PBE0-D3(BJ)": 1.63, "r²SCAN-D4": 1.99, "B2GP-PLYP-D3(BJ)": 1.04}, {"member": "e⁻ + CoCp(CO)(SMe2) → CoCp(SMe2)⁻ (rearranged) + CO (L = SMe2, dimethyl sulfide)", "note": "CoCp(SMe2)⁻ has 1 stretched or broken C–S bond (3.56 Å) and 1 new Co–C contact at a bonding distance (2.03 Å). So this value isn't comparable with an intact ion's. That form came from a start with a ligand already split, which anions with most other ligands didn't have. The methods disagree on the spin of CoCp(SMe2)⁻: the doublet is lower in r²SCAN-D4, by up to 0.39 eV. The relaxed CoCp(SMe2)⁻ is taken as the quartet in every method. ωB97M-V lies 0.40 eV outside the other functionals' range for this value, so the main value is unsure. In smaller compounds of transition metals where it did so, CCSD(T) usually lay towards the others. Its own record has more doubts.", "ωB97M-V": -0.86, "PBE0-D3(BJ)": -0.46, "r²SCAN-D4": 0.32, "B2GP-PLYP-D3(BJ)": 0.81}], "agreement": {"margin": 0.05, "all methods": {"on_each_member's_sign": {"agree": 6, "disagree": 5}, "on_each_pair's_order": {"agree": 34, "disagree": 16, "too_close_to_tell": 5}}, "PBE0-D3(BJ) against ωB97M-V": {"on_each_member's_sign": {"agree": 9, "disagree": 2}, "on_each_pair's_order": {"agree": 51, "disagree": 0, "too_close_to_tell": 4}, "mean_difference": 0.273, "mean_absolute_difference_as_percent_of_the_mean_size": 32.3, "mean_absolute_difference_in_changes_between_members_as_percent_of_their_mean_size": 12.8}, "r²SCAN-D4 against ωB97M-V": {"on_each_member's_sign": {"agree": 8, "disagree": 3}, "on_each_pair's_order": {"agree": 51, "disagree": 1, "too_close_to_tell": 3}, "mean_difference": 0.591, "mean_absolute_difference_as_percent_of_the_mean_size": 70.0, "mean_absolute_difference_in_changes_between_members_as_percent_of_their_mean_size": 24.1}, "B2GP-PLYP-D3(BJ) against ωB97M-V": {"on_each_member's_sign": {"agree": 6, "disagree": 5}, "on_each_pair's_order": {"agree": 35, "disagree": 15, "too_close_to_tell": 5}, "mean_difference": 0.688, "mean_absolute_difference_as_percent_of_the_mean_size": 119.2, "mean_absolute_difference_in_changes_between_members_as_percent_of_their_mean_size": 103.3}}}]}